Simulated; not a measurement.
{"formula": "AlCrV2O6", "space_group": "R3", "property": "band gap and magnetic moments under pressure", "method": {"name": "r²SCAN+U (U = 1 eV on Cr and 1 eV on V), from cells of slightly less and more volume with the shape and atoms relaxed, at 0 K", "program": "dft", "known_error": "In our tests of r²SCAN on nine mostly stiff crystals without moments, the gap's dE/d ln V was on average 1.0 eV from the measured one and its dE/dP 7 meV per GPa, though a soft crystal's error per GPa can be many times that, and those tests say nothing of a magnet's slopes."}, "notes": ["The remaining notes are on the crystal's structure and ground state.", "In our tests on oxides, the gap in r²SCAN with a U missed measured ones by 0.5 eV on average, and was about as often too wide as too narrow.", "r²SCAN+U can choose the wrong magnetic order, or give one to a crystal that really has none."], "structure": {"cell": {"a": 4.967, "c": 13.514}, "sites": [["Al", "3a", 0, 0, 0], ["Cr", "3a", 0, 0, 0.4971], ["V", "3a", 0, 0, 0.2954], ["V", "3a", 0, 0, 0.7969], ["O", "9b", 0.0333, 0.6871, 0.0651], ["O", "9b", 0.0413, 0.3627, 0.5688]], "relaxed_in": "r²SCAN+U (U = 1 eV on Cr and 1 eV on V)", "starting_structure": "a calculated one from the Alexandria database"}, "values": {"gap_slope_with_pressure_meV_per_GPa": -7.4, "gap_slope_with_log_volume_eV": 1.73, "least_direct_gap_slope_with_log_volume_eV": 1.65, "log_moment_slope_with_log_volume": 0.25, "hydrostatic_bulk_modulus_GPa": 233}, "ground_state": {"method": "r²SCAN+U", "program": "dft", "energy_above_hull_meV_per_atom": 27, "band_gap_eV": 1.08, "magnetic_order": "ferrimagnetic"}, "notes_on_the_results": {"notes": ["With 2% less and more volume (steps of 0.02 in ln V), and the shape and atoms relaxed, in the same magnetic order, the pressure changes by +4.85 and −4.46 GPa, which is a bulk modulus of 233 GPa. Each 1% of volume changes a by 0.31% and c by 0.37%.", "The r²SCAN+U gap changes by −36 meV when squeezed and by +34 meV when stretched, so dE/d ln V is 1.73 eV and dE/dP is −7.4 meV per GPa.", "The least direct gap changes by −34 meV when squeezed and by +32 meV when stretched, so its dE/d ln V is 1.65 eV and its dE/dP is −7.1 meV per GPa.", "The integral of the spin density's size, which is 0.70 μB per atom, changes by −0.51% when squeezed and by +0.51% when stretched, so d ln m/d ln V is 0.25. The net moment doesn't change."]}, "run_times": {"this_property": ["r²SCAN+U relaxation in a fixed cell, 5 runs (10 atoms, 432 k-points, spin-polarised): from 12 s (3 steps) to 25 s (5 steps) on 16 vCPUs (AMD EPYC), summing to 86 s.", "r²SCAN+U single point with band energies, 3 runs (10 atoms, 432 k-points, bands at 44 k-points, spin-polarised): 10 to 12 s each on 16 vCPUs (AMD EPYC), summing to 33 s.", "Together these used 32 vCPU-minutes."]}}